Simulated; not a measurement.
{"formula": "NiS", "space_group": "P4_2/mnm", "property": "electric field gradients and quadrupole couplings", "method": {"name": "r²SCAN", "program": "our DFT code", "known_error": "In our tests on 74 crystals, 83 quadrupole couplings of various elements lay typically 10% from the measured ones, and within 25% four times in five, though small ones can be far off."}, "notes": ["The gradients are for atoms at rest. Vzz is the tensor's principal value of largest size. A coupling is the size of eQVzz/h, for the isotope's tabulated quadrupole moment Q (Stone, IAEA, INDC(NDS)-0833, 2021).", "The gradient at Ni is less sure than the known error says. In our repeats of gradients over 0.3 × 10²¹ V/m² that passed our other checks, our DFT code's and VASP's sizes differed by over a quarter at 17 of 48 sites of Ni and 12 of 44 of Ir, against 4% of all others."], "caution": "Some of these results are doubtful; see the notes after them.", "structure": {"cell": {"a": 6.102, "c": 3.434}, "sites": [["Ni", "4f", 0.1424, 0.1424, 0], ["S", "4g", 0.2062, 0.7938, 0]], "relaxed_in": "r²SCAN", "starting_structure": "a calculated one from the Alexandria database"}, "values": {"sites": {"Ni": {"Vzz_1e21_V_per_m2": 3.77, "asymmetry": 0.6, "isotope": "61Ni", "quadrupole_coupling_size_MHz": 14.8, "highest_NQR_line_MHz": 7.82}, "S": {"Vzz_1e21_V_per_m2": -0.97, "asymmetry": 0.35, "Vzz_axis": "along c", "isotope": "33S", "quadrupole_coupling_size_MHz": 1.63, "highest_NQR_line_MHz": 0.83}}}, "ground_state": {"method": "r²SCAN", "program": "our DFT code", "energy_above_hull_meV_per_atom": 26, "magnetic_order": "none"}, "notes_on_the_results": {"notes": ["By Löwdin's projections, S's p orbital along the axis of Vzz holds 1.55 electrons, and the two across it 1.54 each on average. These counts move charge from anions to cations, so they compare only between sites with like neighbours, and to about 0.03 electron. In our tests an imbalance of under 0.2 electron followed the gradient poorly.", "At Ni, a coarser mesh of k-points may change the gradient by up to a quarter, or by 0.04 × 10²¹ V/m² where it is small.", "The remaining notes are on the crystal's structure and ground state.", "The crystal lies 26 meV per atom above another structure of this formula, a measured one (COD 9009240) in space group P6_3/mmc."]}, "run_times": {"this_property": ["Our DFT code, r²SCAN single point with electric field gradients (8 atoms, 3,146 k-points): 19 s on 16 vCPUs (Intel Xeon).", "Our DFT code, r²SCAN single point with electric field gradients (8 atoms, 1,440 k-points): 32 s on 4 vCPUs (Intel Xeon).", "Our DFT code, r²SCAN single point (8 atoms, 640 k-points): 26 s on 4 vCPUs (Intel Xeon).", "Together these used 8.9 vCPU-minutes."]}}